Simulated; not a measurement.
{"layers_of": "C2H5", "formula": "C2H5", "series": "Only the coverage changes.", "face": "W(110)", "about": "Part of a network of reactions for the thermal atomic layer deposition of W on itself. The slab was cut from the crystal at rev-vdW-DF2's lattice (a = 3.172 Å), and is 6.7 Å thick, with its lowest 50% of atoms held. In rev-vdW-DF2's tests of this slab with Cl, CO and an adatom, a finer k-mesh than the energies' moved an energy of adsorption by up to 0.04 eV (2.1%), a wider cell (where the site was the same) by 0.010 eV (0.5%), and more held layers by 0.02 eV (0.8%), where the percentages are of those energies' mean size.", "method": "Plane-wave PAW DFT in our DFT code. rev-vdW-DF2 made the structures and vibrations, from starts that learned potentials proposed, and r²SCAN+rVV10, optB88-vdW and RPBE are single points on those structures. optB88-vdW is close kin to rev-vdW-DF2, so their agreement shows little. RPBE has no dispersion, so it binds large fragments too weakly, to the slab and to each other. A star marks what is adsorbed. Energies are electronic, with no zero-point energy unless they say so. PET-MAD ran with D3 dispersion. The slab is W64, with its lowest 32 atoms held, in a cell of 1.14 nm² by 25 Å, with a dipole correction. Its k-mesh is 3×3 for structures and 3×3 for energies, which are extrapolated from a Gaussian smearing of 0.2 eV. Each energy had a search for lower electronic states. rev-vdW-DF2's also tested for a magnet, and the other methods have spin only where it found one. Each layer is the lowest that was found with every copy whole and touching the slab, and with no atom of the slab over about 1.8 Å from its site. It has to repeat with the cell, so an order that doesn't fit is missed. Copies may not come within bonding distance, of about 1.25 single bonds, except by metal, Si or B atoms, or as bare P. Nothing here tests a layer against breaking up, or against a compound of the film.", "known_errors": ["Against 9 binding energies of H, O and small molecules on Ru, Rh and Ir, derived from measurements, the mean absolute error was 0.33 eV (29% of the mean size) in rev-vdW-DF2, 0.49 (43%) in r²SCAN+rVV10, 0.33 (29%) in optB88-vdW and 0.29 (25%) in RPBE. In rev-vdW-DF2, all of them were too strong. RPBE's error is mostly that of NH₃ and two alkanes, which it binds too weakly or not at all. In rev-vdW-DF2, 7 differences between them of over 0.2 eV (0.61 on average) were 25% off, and 100% had the right sign. So rev-vdW-DF2 missed our pass mark (0.2 eV and 25%, with differences under 50% off and 85% right in sign). Trends between faces are barely tested. No measured case had a halogen, a precursor or a large ligand, or was on Mo or a compound.", "Against the 7 densest layers seen in vacuum on Ru and Rh, the mean absolute error was 0.10 of a layer (17% of the mean size) in rev-vdW-DF2, 0.14 (23%) in r²SCAN+rVV10, 0.10 (17%) in optB88-vdW and 0.08 (14%) in RPBE. Ours end where one more molecule binds by under 30 kT, partly at assumed temperatures, and Cl's and Br's were 56% and 31% too dense in rev-vdW-DF2, though slow sticking may limit the measured ones. Against 2 measured falls of binding with coverage on Ru, the mean absolute error was 0.18 eV (41% of the mean size) in rev-vdW-DF2, 0.15 (34%) in r²SCAN+rVV10, 0.18 (40%) in optB88-vdW and 0.07 (16%) in RPBE. So rev-vdW-DF2 met our pass mark (20% in the layers, and 0.2 eV and 50% in the falls). No measured case was of a large ligand, or on Mo or a compound.", "For 42 random fragments and faces, a search twice as long from another seed differed by 0.010 eV a copy on average over 216 counts (4% of their mean change with coverage), and 0.24 at worst, where no atom of the slab had moved by over 0.8 Å. Where one had, it was 0.037 eV a copy on average over 69 counts (11% of their mean change with coverage), and 0.23 at worst.", "In 54 random cases with no spin in the narrower cells, VASP's r²SCAN+rVV10 gave the changes in a copy's mean energy with coverage within 0.011 eV of this program's on average (2.4% of their mean size), and 0.05 eV at worst."], "search": "At each count the learned potential PET-MAD began 80 to 112 relaxations, of ordered and random arrangements and of changes to the lowest. Another learned potential also ranked the lowest, with short anneals. DFT relaxed up to 5 of each count, and a lower one may exist.", "reaction": "2 CH4(g) → C2H5* + 1.5 H2(g)", "how_to_read": "A further copy's energy is the mean for those added since the row before. Structures have z from the clean slab's highest atom, and leave out H. Distances between copies leave out H.", "clean_face_in_rev-vdW-DF2": {"sides_Å": [[10.99, 0.0], [-3.66, 10.36]], "repeats_of_its_smallest_cell": 16, "work_function_eV": 5.02, "highest_atoms_Å": "W 0.00 0.00 -2.17; W -0.92 2.59 -2.17; W -1.83 5.18 -2.17; W -2.75 7.77 -2.17; W 2.75 0.00 -2.17; W 1.83 2.59 -2.17; W 0.92 5.18 -2.17; W 0.00 7.77 -2.17; W 5.49 0.00 -2.17; W 4.58 2.59 -2.17; W 3.66 5.18 -2.17; W 2.75 7.77 -2.17; W 8.24 0.00 -2.17; W 7.32 2.59 -2.17; W 6.41 5.18 -2.17; W 5.49 7.77 -2.17; W 0.92 1.30 0.00; W 0.00 3.88 0.00; W -0.92 6.47 0.00; W -1.83 9.06 0.00; W 3.66 1.30 0.00; W 2.75 3.88 0.00; W 1.83 6.47 0.00; W 0.92 9.06 0.00; W 6.41 1.29 0.00; W 5.49 3.89 0.00; W 4.58 6.47 0.00; W 3.66 9.06 0.00; W 9.16 1.29 0.00; W 8.24 3.88 0.00; W 7.32 6.47 0.00; W 6.41 9.06 0.00"}, "layers": [{"copies": 1, "per_nm²": 0.9, "each_further_copy_eV": {"rev-vdW-DF2": 0.39, "r²SCAN+rVV10": 0.28, "optB88-vdW": 0.51, "RPBE": 1.29, "range": "1.01 eV, 164% of their mean size (0.23 eV without RPBE)", "signs": "agree"}, "in_rev-vdW-DF2": {"copies_by_their_bonds": {"C to 1 W; C to 3 W; H to 1 W (×3)": 1}, "bonds_to_the_slab_Å": {"C–W": "2.27 to 2.54", "H–W": "2.07 to 2.15"}, "mean_bader_charge_e": -0.5, "work_function_eV": 4.41, "largest_move_of_a_slab_atom_Å": 0.08, "structure_Å": "C 0.60 7.34 1.77; C 1.64 6.61 2.61"}}, {"copies": 3, "per_nm²": 2.6, "each_further_copy_eV": {"rev-vdW-DF2": 0.47, "r²SCAN+rVV10": 0.41, "optB88-vdW": 0.58, "RPBE": 1.41, "range": "1.00 eV, 139% of their mean size (0.17 eV without RPBE)", "signs": "agree"}, "mean_of_all_copies_eV": {"rev-vdW-DF2": 0.44, "r²SCAN+rVV10": 0.37, "optB88-vdW": 0.55, "RPBE": 1.37}, "in_rev-vdW-DF2": {"copies_by_their_bonds": {"C to 1 W; C to 3 W; H to 1 W (×3)": 3}, "bonds_to_the_slab_Å": {"C–W": "2.27 to 2.58", "H–W": "2.10 to 2.16"}, "to_the_nearest_other_copy_Å": "4.61 to 4.93", "mean_bader_charge_e": -0.55, "work_function_eV": 3.5, "largest_move_of_a_slab_atom_Å": 0.09, "structure_Å": "C 0.60 7.35 1.77; C 1.62 6.64 2.65; C 7.00 4.76 1.77; C 8.01 4.02 2.64; C 2.43 2.17 1.76; C 3.45 1.45 2.64"}}, {"copies": 4, "per_nm²": 3.5, "each_further_copy_eV": {"rev-vdW-DF2": 0.61, "r²SCAN+rVV10": 0.57, "optB88-vdW": 0.67, "RPBE": 1.61, "range": "1.04 eV, 120% of their mean size (0.10 eV without RPBE)", "signs": "agree"}, "mean_of_all_copies_eV": {"rev-vdW-DF2": 0.49, "r²SCAN+rVV10": 0.42, "optB88-vdW": 0.58, "RPBE": 1.43}, "in_rev-vdW-DF2": {"copies_by_their_bonds": {"C to 1 W; C to 3 W; H to 1 W (×3)": 2, "C to 1 W; C to 3 W; H to 1 W (×2)": 1, "C to 3 W; H to 1 W (×2)": 1}, "bonds_to_the_slab_Å": {"C–W": "2.27 to 2.59", "H–W": "2.05 to 2.16"}, "to_the_nearest_other_copy_Å": "3.71 to 4.74", "mean_bader_charge_e": -0.58, "work_function_eV": 3.27, "largest_move_of_a_slab_atom_Å": 0.1, "structure_Å": "C -0.33 2.18 1.76; C 0.71 1.50 2.63; C 6.11 7.29 1.74; C 6.16 8.56 2.59; C 3.96 3.03 1.69; C 5.10 3.57 2.57; C 0.65 7.32 1.81; C 1.40 6.79 3.05"}}, {"copies": 6, "per_nm²": 5.3, "each_further_copy_eV": {"rev-vdW-DF2": 0.78, "r²SCAN+rVV10": 0.83, "optB88-vdW": 0.75, "RPBE": 1.78, "range": "1.03 eV, 100% of their mean size (0.08 eV without RPBE)", "signs": "agree"}, "mean_of_all_copies_eV": {"rev-vdW-DF2": 0.58, "r²SCAN+rVV10": 0.55, "optB88-vdW": 0.64, "RPBE": 1.55}, "in_rev-vdW-DF2": {"copies_by_their_bonds": {"C to 2 W; H to 1 W": 2, "C to 1 W; C to 3 W; H to 1 W (×2)": 2, "C to 1 W; C to 3 W; H to 1 W (×3)": 1, "C to 3 W; H to 1 W (×2)": 1}, "bonds_to_the_slab_Å": {"C–W": "2.25 to 2.64", "H–W": "2.04 to 2.14"}, "to_the_nearest_other_copy_Å": "3.40 to 3.73", "mean_bader_charge_e": -0.55, "work_function_eV": 3.18, "largest_move_of_a_slab_atom_Å": 0.11, "structure_Å": "C -0.34 9.24 2.03; C 0.08 8.27 3.15; C 4.92 8.16 1.72; C 3.90 8.81 2.65; C 8.50 5.61 1.78; C 7.77 6.16 3.03; C 5.18 2.24 1.73; C 6.18 1.56 2.67; C -0.32 2.15 1.77; C 0.71 1.47 2.66; C 2.10 5.01 2.03; C 3.14 4.87 3.16"}}, {"copies": 7, "per_nm²": 6.1, "each_further_copy_eV": {"rev-vdW-DF2": 1.9, "r²SCAN+rVV10": 1.91, "optB88-vdW": 1.86, "RPBE": 3.17, "range": "1.31 eV, 59% of their mean size (0.05 eV without RPBE)", "signs": "agree"}, "mean_of_all_copies_eV": {"rev-vdW-DF2": 0.77, "r²SCAN+rVV10": 0.75, "optB88-vdW": 0.81, "RPBE": 1.78}, "in_rev-vdW-DF2": {"copies_by_their_bonds": {"C to 1 W; C to 3 W; H to 1 W (×2)": 3, "C to 1 W": 2, "C to 1 W; C to 3 W; H to 1 W (×3)": 1, "C to 3 W; H to 1 W (×2)": 1}, "bonds_to_the_slab_Å": {"C–W": "2.26 to 2.62", "H–W": "2.01 to 2.13"}, "to_the_nearest_other_copy_Å": "3.27 to 3.41", "mean_bader_charge_e": -0.53, "work_function_eV": 3.21, "largest_move_of_a_slab_atom_Å": 0.21, "structure_Å": "C 5.24 2.14 1.72; C 5.35 3.40 2.59; C 0.68 -0.50 1.71; C 0.93 0.69 2.62; C 0.76 9.26 2.43; C 0.24 8.17 3.38; C 8.53 5.65 1.75; C 7.53 6.42 2.61; C 1.56 4.63 1.79; C 0.39 4.13 2.63; C 8.78 1.58 2.43; C 8.42 0.40 3.34; C 3.49 7.43 1.77; C 4.03 6.94 3.13"}}, {"copies": 9, "per_nm²": 7.9, "each_further_copy_eV": {"rev-vdW-DF2": 2.16, "r²SCAN+rVV10": 2.25, "optB88-vdW": 2.13, "RPBE": 3.41, "range": "1.28 eV, 51% of their mean size (0.12 eV without RPBE)", "signs": "agree"}, "mean_of_all_copies_eV": {"rev-vdW-DF2": 1.08, "r²SCAN+rVV10": 1.08, "optB88-vdW": 1.11, "RPBE": 2.14}, "in_rev-vdW-DF2": {"copies_by_their_bonds": {"C to 2 W; H to 1 W": 4, "C to 3 W; H to 1 W (×2)": 3, "C to 1 W": 1, "C to 1 W; C to 3 W; H to 1 W (×3)": 1}, "bonds_to_the_slab_Å": {"C–W": "2.26 to 2.68", "H–W": "1.94 to 2.11"}, "to_the_nearest_other_copy_Å": "3.08 to 3.21", "mean_bader_charge_e": -0.5, "work_function_eV": 3.23, "largest_move_of_a_slab_atom_Å": 0.17, "structure_Å": "C 5.07 0.62 1.87; C 4.88 1.23 3.28; C 1.92 0.49 1.77; C 1.74 -0.06 3.20; C -0.23 4.19 2.40; C 0.01 3.15 3.51; C 9.61 0.26 2.02; C 8.61 0.41 3.18; C 7.10 3.53 2.05; C 6.90 4.42 3.27; C 0.87 7.44 1.85; C 1.15 7.97 3.29; C -2.33 7.26 1.86; C -2.03 6.95 3.35; C 4.17 4.60 1.72; C 2.98 4.16 2.55; C 4.09 7.66 2.06; C 5.04 7.63 3.27"}}, {"copies": 10, "per_nm²": 8.8, "each_further_copy_eV": {"rev-vdW-DF2": 3.3, "r²SCAN+rVV10": 3.45, "optB88-vdW": 3.28, "RPBE": 4.81, "range": "1.53 eV, 41% of their mean size (0.17 eV without RPBE)", "signs": "agree"}, "mean_of_all_copies_eV": {"rev-vdW-DF2": 1.3, "r²SCAN+rVV10": 1.32, "optB88-vdW": 1.32, "RPBE": 2.41}, "in_rev-vdW-DF2": {"copies_by_their_bonds": {"C to 2 W; H to 1 W": 7, "C to 3 W; H to 1 W (×2)": 1, "C to 1 W; C to 3 W; H to 1 W (×3)": 1, "C to 1 W": 1}, "bonds_to_the_slab_Å": {"C–W": "2.23 to 2.62", "H–W": "1.95 to 2.04"}, "to_the_nearest_other_copy_Å": "2.80 to 3.13", "mean_bader_charge_e": -0.47, "work_function_eV": 3.4, "largest_move_of_a_slab_atom_Å": 0.2, "structure_Å": "C 1.41 4.77 1.81; C 1.73 4.63 3.33; C 7.59 4.88 2.05; C 8.31 4.65 3.41; C -0.77 8.17 1.60; C -0.90 6.95 2.49; C 4.47 3.81 2.06; C 4.92 2.95 3.26; C 2.13 9.36 2.03; C 1.89 8.65 3.38; C 4.14 6.84 2.40; C 4.80 6.42 3.75; C -0.33 1.08 2.05; C -0.32 2.07 3.21; C 2.46 1.31 2.02; C 2.48 0.56 3.36; C 7.67 1.63 2.00; C 7.78 0.84 3.33; C 6.71 8.14 2.06; C 7.38 8.43 3.41"}}, {"copies": 11, "per_nm²": 9.7, "each_further_copy_eV": {"rev-vdW-DF2": 4.52, "r²SCAN+rVV10": 4.48, "optB88-vdW": 4.7, "RPBE": 6.26, "range": "1.78 eV, 36% of their mean size (0.22 eV without RPBE)", "signs": "agree"}, "mean_of_all_copies_eV": {"rev-vdW-DF2": 1.6, "r²SCAN+rVV10": 1.6, "optB88-vdW": 1.63, "RPBE": 2.76}, "in_rev-vdW-DF2": {"copies_by_their_bonds": {"C to 2 W; H to 1 W": 7, "C to 3 W; H to 1 W (×2)": 3, "C to 2 W": 1}, "bonds_to_the_slab_Å": {"C–W": "2.24 to 2.65", "H–W": "1.88 to 2.13"}, "to_the_nearest_other_copy_Å": "2.71 to 3.01", "mean_bader_charge_e": -0.48, "work_function_eV": 3.13, "largest_move_of_a_slab_atom_Å": 0.25, "structure_Å": "C 4.70 9.56 2.09; C 4.43 9.12 3.54; C 4.35 5.13 1.93; C 4.60 4.76 3.41; C 9.76 4.94 1.72; C 9.57 5.39 3.19; C 10.12 8.31 1.81; C 9.56 8.62 3.25; C 7.10 3.84 2.08; C 7.51 2.94 3.26; C 10.33 1.61 2.08; C 10.46 0.87 3.42; C 2.10 7.78 1.88; C 1.68 7.72 3.38; C 2.48 0.98 2.14; C 2.61 1.54 3.57; C 1.57 3.68 1.93; C 1.40 4.55 3.18; C 5.15 1.44 1.95; C 5.29 0.44 3.08; C 7.14 7.52 2.02; C 6.55 7.14 3.37"}}, {"copies": 12, "per_nm²": 10.5, "each_further_copy_eV": {"rev-vdW-DF2": 4.99, "r²SCAN+rVV10": 5.15, "optB88-vdW": 4.97, "RPBE": 6.48, "range": "1.51 eV, 28% of their mean size (0.18 eV without RPBE)", "signs": "agree"}, "mean_of_all_copies_eV": {"rev-vdW-DF2": 1.88, "r²SCAN+rVV10": 1.9, "optB88-vdW": 1.91, "RPBE": 3.07}, "in_rev-vdW-DF2": {"copies_by_their_bonds": {"C to 3 W; H to 1 W (×2)": 4, "C to 2 W; H to 1 W": 4, "C to 2 W": 2, "C to 1 W": 2}, "bonds_to_the_slab_Å": {"C–W": "2.25 to 2.51", "H–W": "1.90 to 2.00"}, "to_the_nearest_other_copy_Å": "2.64 to 2.95", "mean_bader_charge_e": -0.47, "work_function_eV": 3.18, "largest_move_of_a_slab_atom_Å": 0.33, "structure_Å": "C -0.58 7.80 1.79; C -0.99 7.82 3.28; C 3.71 7.58 1.98; C 2.88 7.14 3.20; C 6.74 2.62 1.79; C 6.33 2.64 3.28; C 3.32 2.51 2.03; C 3.14 2.98 3.49; C 1.16 0.01 2.11; C 1.66 0.42 3.52; C 4.96 10.16 1.70; C 4.32 10.18 3.11; C 1.29 4.98 1.70; C 0.66 5.00 3.11; C 0.05 2.40 1.98; C -0.79 1.96 3.20; C 4.82 5.19 2.11; C 5.33 5.60 3.52; C 6.98 7.69 2.03; C 6.81 8.16 3.49; C 8.47 4.82 2.52; C 8.66 4.48 4.02; C 1.15 9.99 2.52; C 1.33 9.66 4.02"}}], "denser_layers": "With 13 copies DFT's relaxations left no such layer: two copies came within bonding distance (2 starts). Beyond 10 in the cell further copies bind over 3.5 eV more weakly than a lone one in rev-vdW-DF2, so those rows are forced packings. A real layer may saturate well before that.", "whether_the_methods_agree_on_further_copies": {"margin_eV": 0.05, "on_each_member's_sign": {"agree": 9, "disagree": 0}, "on_each_pair's_order": {"agree": 36, "disagree": 0}}, "run_times": ["a search for a fragment's layers with the learned potential PET-MAD (155 atoms): 6,950 s on 16 vCPUs (Intel Xeon).", "anneals by molecular dynamics, and relaxations with a learned potential, and not DFT, 10 runs (71 to 155 atoms): 82 to 154 s each on one shared H100.", "relaxations with a learned potential, and not DFT, 10 runs (71 to 155 atoms): 1 to 2 s each on one shared H100.", "rev-vdW-DF2 relaxation of a slab in our DFT code, 41 runs (64 to 155 atoms): 78 to 4,023 s each on 16 vCPUs (AMD EPYC, Intel Xeon).", "rev-vdW-DF2 single point on a slab in our DFT code, with a search for lower electronic states, 11 runs (64 to 148 atoms): 122 to 711 s each on 16 vCPUs (AMD EPYC, Intel Xeon).", "r²SCAN+rVV10 single point on a slab in our DFT code, with a search for lower electronic states, 10 runs (64 to 148 atoms): 151 to 518 s each on 16 vCPUs (AMD EPYC, Intel Xeon).", "optB88-vdW single point on a slab in our DFT code, with a search for lower electronic states, 10 runs (64 to 148 atoms): 45 to 276 s each on 16 vCPUs (AMD EPYC, Intel Xeon).", "RPBE single point on a slab in our DFT code, with a search for lower electronic states, 10 runs (64 to 148 atoms): 29 to 175 s each on 16 vCPUs (AMD EPYC, Intel Xeon)."]}